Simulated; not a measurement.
{"material": "amorphous Al₇₂Ti₁₉Mg₉ oxide", "nominal_atomic_percent": {"Al": 28.24, "Mg": 3.53, "O": 60.78, "Ti": 7.45}, "how_its_cells_were_made": "The learned potential PET-MAD-S 1.6 cooled 6 melts of about 99 atoms (starting temperature 2900 to 3600 K) at 65 to 78 K/ps, with its pressure corrected to DFT's, to 45% of their starting temperature, and then to 300 K in a few ps. VASP, in r²SCAN+rVV10 without spin, then relaxed each glass's atoms and volume at 0 K. Springs kept the hot anions from pairing. So fast a quench leaves more disorder than a real glass has, and the composition may really crystallise or unmix.", "cell": "Number 2 of 6. One cell's values scatter about the glass's.", "atoms_in_the_cell": {"Al": 28, "Mg": 3, "O": 61, "Ti": 8}, "structure": {"method": "A learned potential's quench, last relaxed in r²SCAN+rVV10 by our DFT code.", "cubic_cell_side_angstrom": 10.303, "positions_angstrom": {"Al": [[1.68, 5.9, 3.41], [1.77, 1.66, 3.47], [7.68, 0.68, 9.52], [7.97, 9.85, 2.27], [5.15, 4.55, 5.13], [6.95, 2.7, 2.93], [8.92, 4.69, 2.69], [2.24, 9.78, 6.72], [0.07, 6.35, 5.46], [5.41, 0.63, 2.16], [5.27, 9.14, 0.07], [10.18, 0.93, 1.25], [5.72, 7.09, 7.32], [10.05, 8.36, 0.38], [3.92, 3.6, 2.42], [1.24, 2.76, 8.98], [8.88, 7.42, 3.29], [9.69, 3.13, 5.15], [5.33, 6.02, 10.15], [2.88, 6.7, 6.4], [7.99, 6.3, 9.02], [7.7, 5.08, 6.25], [4.5, 1.63, 4.82], [2.69, 7.22, 0.9], [0.25, 9.65, 4.16], [3.95, 1.95, 10.25], [3.06, 4.91, 9.07], [1.38, 3.78, 1.21]], "Mg": [[5.31, 10.2, 7.56], [3.21, 8.8, 3.8], [7.1, 2.05, 5.78]], "O": [[10.11, 2.37, 10.09], [3.4, 2.26, 3.51], [6.27, 9.42, 1.54], [10.02, 7.97, 4.56], [2.37, 7.32, 2.64], [5.41, 2.52, 1.92], [7.57, 8.68, 3.86], [7.57, 2.49, 9.43], [5.67, 7.46, 9.12], [4.66, 0.04, 3.75], [6.99, 5.1, 9.89], [3.5, 8.58, 0.19], [1.83, 10.19, 3.58], [1.81, 5.91, 5.2], [5.74, 0.73, 5.86], [1.11, 7.24, 0.05], [5.91, 8.59, 6.44], [5.0, 2.21, 8.83], [6.63, 5.52, 4.96], [8.55, 3.36, 3.85], [7.79, 3.61, 1.6], [7.35, 6.35, 7.39], [7.03, 0.92, 3.06], [3.03, 1.04, 6.02], [8.95, 1.76, 5.94], [3.55, 5.88, 0.22], [5.92, 2.91, 4.45], [1.0, 2.14, 1.98], [2.77, 8.36, 5.8], [7.82, 6.09, 2.82], [4.54, 6.09, 6.37], [3.25, 3.31, 0.76], [6.83, 3.67, 6.93], [0.57, 10.12, 5.82], [0.74, 9.84, 0.48], [10.17, 5.8, 3.56], [9.13, 7.52, 9.45], [4.7, 4.97, 3.39], [4.84, 4.86, 8.79], [0.06, 6.87, 7.15], [0.65, 2.25, 7.42], [8.61, 0.16, 8.14], [9.61, 0.23, 2.96], [3.91, 3.43, 5.74], [9.3, 5.01, 8.93], [1.4, 4.44, 9.75], [1.09, 9.84, 8.15], [8.51, 0.42, 0.73], [10.03, 4.52, 1.32], [1.07, 2.73, 4.81], [2.33, 6.21, 8.04], [2.66, 3.47, 7.99], [2.23, 4.51, 2.58], [5.62, 6.68, 1.46], [5.04, 7.84, 3.98], [9.4, 4.79, 5.88], [9.07, 8.3, 1.81], [2.34, 1.45, 9.59], [4.31, 0.46, 0.74], [3.51, 9.7, 8.09], [6.22, 10.11, 9.24]], "Ti": [[0.47, 6.26, 8.76], [5.93, 6.42, 3.16], [2.33, 9.91, 9.55], [6.04, 9.25, 4.72], [2.37, 2.73, 6.33], [9.95, 0.69, 7.16], [8.77, 3.72, 0.03], [6.15, 3.54, 8.66]]}}, "density": {"method": "The volume that VASP's r²SCAN+rVV10 gave after the learned potential's quench.", "known_error": "It was 4% from the measured density (root mean square) in 45 oxide glasses and dense films.", "g_per_cm3": 3.32}, "thermal_conductivity": {"method": "Calculated by the harmonic theory of Allen and Feldman, in r²SCAN+rVV10 without spin, by our plane-wave PAW DFT code. That relaxed the cell's atoms again at its volume, to 0.003 eV/Å, and found its force constants by perturbation theory, at 500 eV and Γ. They were interpolated to 4×4×4 wavevectors, with the long-ranged forces of the Born charges. A mode's diffusivity sums its couplings to the others by the heat flux, and we gave that sum's delta function a Gaussian's standard deviation of 1.5 meV, which is four spacings of the lower half of the modes. The modes have Bose–Einstein statistics, and the structure is frozen at every temperature. Anharmonicity, the long free paths of sound waves, any electrons' heat and a film's interfaces are left out.", "known_error": "It usually reads low, and it failed its check on films. For about 55 bulk oxide glasses at room temperature, it gave a median 0.8 of the measured value, and 0.65 to 1.1 for eight in ten. About a quarter of those were measured as diffusivities, which we multiplied by our own heat capacities. For 19 oxide and nitride films the median was 0.8 too, but that range was 0.5 to 1.6, and it predicted the changes between one laboratory's films no better than assuming none. In–Zn and In–Ga–Zn oxides read 0.45 to 0.75, and no oxide of Hf or Zr could be checked. Other temperatures are nearly unchecked, and the cold values can be much lower still, as Si₃N₄'s was at 100 K.", "at_300_k_w_per_m_k": 1.43, "along_x_y_and_z_at_300_k_w_per_m_k": [1.54, 1.29, 1.45], "by_temperature_w_per_m_k": {"100 K": 0.557, "150 K": 0.876, "200 K": 1.12, "250 K": 1.3, "300 K": 1.43, "400 K": 1.6, "500 K": 1.69, "600 K": 1.75}}, "dielectric_response": {"method": "Perturbation theory in r²SCAN+rVV10 by our DFT code, on a shifted 2×2×2 mesh, with the ions' part from the harmonic modes at Γ. One soft mode can dominate that part in a cell.", "known_error": "These weren't themselves checked against measurements. In 356 oxide cells both constants were a median 2% above those of a method in VASP, whose static constant erred by about 25% against measured oxides. That one was 1.6 to 1.8 times too high for five of nine films with much La or Zr, and only 0.4 to 0.6 of the four highest measured constants, those of Nb₂O₅, SrTa₂O₆, LaLuO₃ and a bismuth borate.", "electronic_dielectric_constant": 3.33, "static_dielectric_constant": 13.0, "mean_born_charges_e": {"Al": 2.91, "Mg": 2.14, "O": -1.99, "Ti": 4.19}}, "run_times": ["r²SCAN+rVV10 relaxation, perturbation theory with a field and Allen–Feldman sums in our DFT code (100 atoms): 337 s on 16 vCPUs (AMD EPYC)."]}